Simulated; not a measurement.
{"formula": "Sc5Sb3", "space_group": "Pnma", "property": "Bader charges", "method": {"name": "r²SCAN, with Bader's analysis of the density", "program": "our DFT code", "known_error": "In our tests on over 100 crystals, our DFT code's and VASP's mean charges of an element differed by 0.01 e in the median, and by about 0.3 e at most, in perchlorates, where our DFT code's match a calculation with all the electrons."}, "notes": ["Sites are numbered by element in the order of the structure's list, and are given only where an element's atoms differ by 0.05 e or more.", "A Bader charge is not an oxidation state: in a salt it's usually smaller, and in an alloy it also counts how the atoms share the space.", "Our own script averages the atoms' charges, and gives any maximum of the density on a bond between two like atoms of a non-metal or metalloid to those atoms.", "Electrons between the atoms, as in an electride, count as an atom's unless the density has a maximum there.", "The values leave out spin–orbit coupling."], "caution": "The crystal's structure or ground state is in some doubt; see the notes after the results.", "values": {"mean_charges_e": {"Sc": 1.28, "Sb": -2.05}, "charges_of_unlike_sites_e": {"Sc1": 1.22, "Sc2": 1.43, "Sc3": 1.3, "Sc4": 1.24, "Sb1": -2.17, "Sb2": -1.99}, "mean_basin_volumes_Å3": {"Sc": 13.8, "Sb": 38.5}, "electrons_outside_the_atoms_per_formula_unit": 0.28}, "structure": {"cell": {"a": 11.15, "b": 8.739, "c": 7.652}, "sites": [["Sc", "4c", 0.0056, 0.25, 0.026], ["Sc", "4c", 0.2306, 0.25, 0.324], ["Sc", "4c", 0.2874, 0.25, 0.8434], ["Sc", "8d", 0.0667, 0.0598, 0.6951], ["Sb", "4c", 0.477, 0.25, 0.0922], ["Sb", "8d", 0.1744, 0.5102, 0.0645]], "relaxed_in": "r²SCAN", "starting_structure": "a calculated one from the Materials Project"}, "ground_state": {"method": "r²SCAN", "program": "our DFT code", "energy_above_hull_meV_per_atom": 0, "magnetic_order": "antiferromagnetic", "kind_of_order_is_decided_in_this_method": false}, "notes_on_the_results": {"notes": ["The density has maxima away from the nuclei, whose 0.28 electrons per formula unit belong to no atom.", "The remaining notes are on the crystal's structure and ground state.", "Learned potentials relaxed some other structures of this formula and put them higher, and DFT didn't calculate them, so one may still be lower.", "The magnetic order is undecided, since the lowest states are too close to rank with confidence. DFT often gives a metal weak moments that the real one lacks, so this one's may not be real.", "Spin–orbit coupling takes the ground state's density of states at the Fermi level from 0.61 to 0.79 per eV per atom. So large a change may come from a sharp peak, and is then unreliable.", "The moments vanish in a run with spin–orbit coupling, so the magnetic order that is given may exist only without it."]}, "run_times": {"this_property": ["Our DFT code, r²SCAN single point with Bader charges (64 atoms, 72 k-points, spin-polarised): 34 min on 16 vCPUs (AMD EPYC)."]}}